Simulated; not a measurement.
{"formula": "BiFeO3", "space_group": "R3m", "property": "thermal expansion", "method": {"name": "harmonic phonons by finite displacements in r²SCAN+U", "program": "Our DFT code for the forces and phonopy 4.13 for the interpolation, with our own scripts for the force constants and sums", "known_error": "In our tests of r²SCAN, 11 of 136 crystals with a measured structure had an imaginary mode, and in 7 crystals whose lowest mode was at 20i to 73i cm⁻¹, VASP's lay within 9 cm⁻¹ of it."}, "notes": ["Wavevectors q are in the reciprocal axes of the conventional cell.", "The vibrations are calculated without spin–orbit coupling, which can shift them with such heavy atoms.", "The remaining notes are on the crystal's structure and ground state.", "A real form can lie above another if it is made at high pressure or temperature. DFT can also misrank two forms, as r²SCAN puts rutile above anatase, and hcp Co above bcc.", "In our tests on oxides, the gap in r²SCAN with a U missed measured ones by 0.5 eV on average, and was about as often too wide as too narrow.", "r²SCAN+U can choose the wrong magnetic order, or give one to a crystal that really has none."], "caution": "Some of these results are doubtful; see the notes after them.", "values": {"mean_linear_expansion_at_300_K_1e-6_per_K": null}, "structure": {"cell": {"a": 5.625, "c": 7.113}, "sites": [["Bi", "3a", 0, 0, 0], ["Fe", "3a", 0, 0, 0.4245], ["O", "9b", 0.1575, 0.8425, 0.2181]], "relaxed_in": "r²SCAN+U (U = 2.5 eV on Fe)", "starting_structure": "a calculated one from the Materials Project"}, "ground_state": {"method": "r²SCAN+U", "program": "our DFT code", "energy_above_hull_meV_per_atom": 23, "magnetic_order": "antiferromagnetic"}, "notes_on_the_results": {"notes": ["No expansion was calculated, since the quasi-harmonic approximation needs every phonon to be real.", "There are imaginary modes at 2 of the 6 wavevectors that were calculated. The lowest calculated mode is 120i cm⁻¹ at q = (0, 0, 3/2). It has 100% of its kinetic energy on O, and moves the atoms mostly perpendicular to c. O moves furthest. So the crystal would distort at 0 K, unless zero-point motion prevents it. Heat can make such a structure stable, which harmonic phonons can't show.", "The remaining notes are on the crystal's structure and ground state.", "Another structure of this formula, a measured one (COD 2102909) in space group R3c, lies 20 meV per atom below the crystal."]}, "run_times": {"this_property": ["Our DFT code, r²SCAN+U single point (10 atoms, 128 k-points, spin-polarised): 11 s on 4 vCPUs (AMD EPYC).", "Our DFT code, r²SCAN+U single point, 43 runs (spin-polarised): from 8 s (10 atoms, 128 k-points) to 32 s (20 atoms, 64 k-points) on 16 vCPUs, summing to 10 min.", "Our DFT code, PBEsol+U single point, 2 runs (10 atoms, spin-polarised): 8 s (4×4×4 k-mesh) and 18 s (7×7×7 k-mesh) on 4 vCPUs (Intel Xeon).", "Our DFT code, PBEsol+U relaxation (10 atoms, 4×4×4 k-mesh, spin-polarised, 6 steps): 12 s on 4 vCPUs (Intel Xeon).", "Our DFT code, PBEsol+U single point with band energies, 2 runs (10 atoms, 7×7×7 k-mesh, spin-polarised): 15 s (bands at 17 k-points) and 23 s (bands at 61 k-points) on 4 vCPUs (Intel Xeon).", "Our DFT code, PBEsol+U DFPT permittivity and Born charges with their ground state (10 atoms, 5×5×5 k-mesh, 6×6×6 k-mesh for the field's response in a reduced basis, 10×10×10 k-mesh for the sum of the electric susceptibility, spin-polarised): 1.8 min on 16 vCPUs (AMD EPYC).", "phonopy, phonon spectrum and thermal properties from given force constants (5 atoms): 2 s on 4 vCPUs (AMD EPYC).", "phonopy, phonon density of states from given force constants (5 atoms): 1 s on 4 vCPUs (AMD EPYC).", "Together these used 3.4 vCPU-hours."]}}